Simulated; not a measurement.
{"formula": "Sc4CoRh2Zn", "space_group": "R-3m", "property": "orbital make-up of the electronic states", "method": {"name": "r²SCAN, with Löwdin's projections of the states", "program": "our DFT code", "known_error": "In our tests on 61 crystals, our DFT code and VASP agreed within 0.05 eV on a centre and 1 point on a share nine times in ten, but another choice of orbitals often changes a share by 10 to 60% of itself, and typically moves a centre by 0.1 eV, or by 0.3 for an early metal's d and 0.7 for a metal's p."}, "notes": ["Our DFT code projects the states on free atoms' orbitals, made orthogonal by Löwdin's method, and our own script averages over energy, so counts and shares are approximate.", "A shell's centre is the mean energy of the middle 80% of its filled states, over all its element's atoms, and its marks are the means around their 10% and 90% points. Its count includes its share of the bonds, so a formally empty shell has one too.", "In our tests against measurement (in arXiv:1505.05245 and arXiv:2007.11150), r²SCAN put the d states of Zn and Cd 1.6 to 3.2 eV too high.", "Energies are from the Fermi level, and states are counted down to −12 eV, or −17 for Sc 3d and Zn 3d. A shell may have gaps between its marks, so its centre is a mean and needn't be a level. Weight in a distant band can pull a mark far out, and the centre too.", "Densities of states are of both spins, and are converged to about 5%, except beside narrow peaks and in dips. Those at the Fermi level are averaged over about 0.1 eV, so beside a steep edge they take in its tail.", "The rest of the states lies in shells that aren't named, such as most elements' outer s, or in no orbital, as between the atoms. Most metals' empty p shells aren't projected on, so their neighbours' counts and shares take in part of that weight.", "The d shell of Sc is wide enough to take in part of the neighbours' states, so its weight in the filled states and at the Fermi level can be too high.", "The remaining notes are on the crystal's structure and ground state.", "r²SCAN puts the magnetic metals Cr, Fe and Co too low in energy beside many of their compounds, so one that has been made can seem unstable, most of all where that element is among its competing phases.", "r²SCAN can give a metal moments that are too large, or that the real one lacks, and can choose the wrong order."], "values": {"filled_shells": {"Sc 3d": {"electrons_per_atom": 1.9, "centre_eV": -2.07, "lower_mark_eV": -4.0, "upper_mark_eV": -0.4}, "Co 3d": {"electrons_per_atom": 7.9, "centre_eV": -1.92, "lower_mark_eV": -3.3, "upper_mark_eV": -1.1}, "Rh 4d": {"electrons_per_atom": 8.4, "centre_eV": -2.77, "lower_mark_eV": -3.6, "upper_mark_eV": -1.7}, "Zn 3d": {"electrons_per_atom": 9.9, "centre_eV": -7.41, "lower_mark_eV": -7.5, "upper_mark_eV": -7.4}}, "states_at_the_fermi_level_per_eV_per_atom": 0.39, "mean_states_per_eV_per_atom_in_ranges_from_the_fermi_level": {"−1.5 to 0 eV": 0.74, "−0.3 to 0 eV": 0.54, "0 to 0.3 eV": 0.46, "0 to 1.5 eV": 0.71}, "shares_at_the_fermi_level_percent": {"Sc 3d": 45, "Rh 4d": 15, "Co 3d": 7, "the rest": 33}, "states_at_the_fermi_level_per_eV_per_atom_of_its_element": {"Sc 3d": 0.35, "Co 3d": 0.21, "Rh 4d": 0.24, "Zn 3d": 0.012}}, "structure": {"cell": {"a": 4.559, "c": 22.402}, "sites": [["Sc", "6c", 0, 0, 0.1213], ["Sc", "6c", 0, 0, 0.3721], ["Co", "3a", 0, 0, 0], ["Rh", "6c", 0, 0, 0.2496], ["Zn", "3b", 0, 0, 0.5]], "relaxed_in": "r²SCAN", "starting_structure": "a calculated one from the Alexandria database"}, "ground_state": {"method": "r²SCAN", "program": "our DFT code", "energy_above_hull_meV_per_atom": 43, "magnetic_order": "antiferromagnetic"}, "notes_on_the_results": {"notes": ["Within 1.5 eV of the Fermi level the density of states, per eV and atom and averaged over about 0.1 eV, is highest (1.79) at −1.25 eV. It stays above half of that from −1.43 to −1.12 eV. Within 1.5 eV of the Fermi level it is lowest (0.39) at +0.05 eV."]}, "run_times": {"this_property": ["Our DFT code, r²SCAN single point with density of states, 2 runs (16 atoms, 320 k-points, 2,025-point k-mesh for the density of states, spin-polarised): 2.2 to 3.1 min each on 16 vCPUs."]}}